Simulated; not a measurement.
{"film": "amorphous InGaZnO₄ of low density (5.53 g/cm³)", "defect": "two H in an oxygen vacancy", "method": "Plane-wave PAW DFT in VASP 6.6.1, with the potentials In_d, Ga_d_GW, Zn, O and H, at 450 eV, in a periodic amorphous cell of about 72 metal atoms, made self-consistent at the one k-point (¼, ¼, ¼). Each run begins with a rough one in PBEsol, which in a charged cell gives a BRMIX warning, as it starts from neutral atoms. Every run is a single point at a structure that r²SCAN relaxed in our DFT code, in a cell that a learned potential had quenched. A defect's structure is a minimum from a search about one site. It needn't be the lowest there, nor its charge the stable one. The cell has one defect for about 100 O, and a uniform background cancels any charge. Its O are matched to the perfect film's by the least movement, which also names any vacant site, and a distance from the defect is from the nearest of that site and its H. r²SCAN and LAK are meta-GGAs, and HSE06 is a screened hybrid. A shift is a core electron's binding energy, as XPS sees it, less its element's mean in the perfect cell. An initial-state shift has no hole, and is that of the depth of r²SCAN's 1s level, for the metals too. A shift with the hole comes from the cost in total energy of taking an electron from one atom's O 1s, In 3d, Ga 2p or Zn 2p shell and out of the cell, while the valence electrons relax, without spin, and the atoms and the other core electrons are held. That cost less the 1s level's depth is set against its mean over eight O, or two atoms of that metal, drawn at random from the perfect cell, and the difference is added to the initial-state shift. A defect's cell is aligned with the perfect one on the levels of the half of the atoms that lie furthest from the defect. The atoms described are any hydroxyl's O, the nearest metal to any H on metal and, where electrons are trapped, the nearby metal or pair of metals whose spheres gain most s electrons in r²SCAN. Beside an H, those must also match the metals that hold the electrons in our DFT code. If that leaves no O or no metal, the most changed one is added, which is that within 4 Å whose 1s level the defect moves most, up or down. In, Ga and Zn count as bonded to O within 2.65, 2.35 and 2.5 Å, and to H within 2.45, 2.2 and 2.25, and H to O within 1.3.", "film's_making": "The film is modelled by 8 cubic, periodic and stoichiometric cells of 168 atoms, with no surface and no hydrogen of their own. A learned potential cooled each from a melt, at 10 K/ps from 1,900 to 700 K, in a swollen box that it then released, which left it less dense, with wider voids. r²SCAN relaxed the cells to zero pressure, though a cube keeps a shear stress of about 1 GPa, and aged them: it put a vacancy (neutral, and +2) or a proton at each O, or a hydride beside each metal atom, relaxed, undid that and relaxed again, and kept any form that was over 0.04 eV lower with no O–O or metal–metal bond. A wider search can still find lower ones. A sputtered or ALD film isn't made so, and its structure may differ.", "known_errors": "An initial-state shift can have the wrong sign beside a defect: in our first 450 or so defects, r²SCAN's hole added 0.4 to 1.0 eV at a hydroxyl, and took 0.3 to 1.0 eV from a metal with trapped electrons, 0.2 ± 0.1 from a hydride's metal and 0.1 ± 0.2 from an O beside a vacancy. Beside a charged defect that was alone, with no free carriers, the shifts would be roughly 0.2 eV higher for each positive charge and lower for each negative one, which can be 100% of them, and that isn't added. The few drawn atoms leave the zero of the shifts with a hole unsure by about 0.04 eV, or 8% of a shift of 0.5 eV. In five defects' cells, a cutoff of 600 eV or four k-points moved r²SCAN's shifts by at most 0.01 eV, or 2% of their mean size. Between gases, such shifts were within about 5% of those of PySCF with all electrons, though each metal had only two or three gases. No larger cell was tried, and no second code has repeated a film.", "lab_check": "Against hydroxyls' measured O 1s shifts in eight crystalline hydroxides and oxyhydroxides, r²SCAN's were 14% (0.16 eV) off on average, mostly too small, which passes our bar of 25%. LAK's and HSE06's were 12% off. In amorphous InGaZnO₄, ZnGa₂O₄ and ZnAl₂O₄, seven separations of O 1s from a metal's line, less the same in that metal's own oxide, were 92% (0.23 eV) off in r²SCAN, which misses that bar, though the sources themselves scatter by 0.1 to 0.3 eV. The shifts of metal–metal bonds in GaSe and InSe had the right sign and were 33% too small, but are too few for a test. No shift at a vacancy or a hydride was checked.", "series": "XPS shifts: pairs of H in oxygen vacancies in amorphous InGaZnO₄ of low density (5.53 g/cm³)", "cell": {"name": "cell 4, site 130", "atoms_with_no_defect": "In24 Ga24 Zn24 O96", "side_Å": 13.16, "film's_density_g/cm³": 5.53}, "charge": "+2", "hydrogen_is": "one H on metal and a hydroxyl", "metals_about_the_vacant_site_in_the_perfect_film": "In2GaZn", "atoms_within_4_Å_of_the_defect_or_described_below,_by_their_numbers_in_this_cell,_xyz_in_Å": "the vacant site: 0.14 0.13 0.39; H 167: 0.00 0.00 0.00; H 168: -1.63 -2.39 1.01; O 92: -2.42 -2.83 0.60; Ga 30: -0.60 1.53 -0.28; Zn 70: 0.67 -1.42 -0.82; O 73: -0.52 -1.54 2.38; Ga 46: -2.36 -4.73 1.36; O 142: -1.00 2.12 1.41; In 19: 2.40 1.31 0.01; In 0: -4.07 -1.48 1.47; Zn 60: -1.70 -2.49 3.66; O 117: 2.36 -0.47 -1.17; O 150: -1.84 1.29 -1.60; O 122: 0.89 2.46 -0.87; O 80: -1.88 -4.32 3.00; In 3: -1.74 -3.74 -1.50; O 152: 1.96 1.66 2.05; In 4: -1.73 0.41 2.59; O 79: -3.11 0.24 0.96; O 85: -1.30 -5.20 -0.08; O 136: 1.58 -2.59 0.54; O 74: -3.12 -1.14 3.43; O 133: -0.41 -2.33 -2.05; Ga 39: 1.21 -2.07 2.36; Zn 55: 0.47 2.53 2.86; O 106: -0.28 1.02 3.96; O 99: -0.21 -0.15 -3.78; O 108: -3.99 -5.39 0.80; O 163: -5.43 -2.95 1.26; Ga 29: -1.43 1.17 -3.39; O 82: 3.94 0.16 1.14; O 97: 2.58 -1.08 3.28; Ga 38: 3.25 0.63 2.84", "atoms": [{"line": "O 1s of atom 92", "is": "a hydroxyl's O", "neighbours_(and_how_many_O_each_metal_has)": "Ga at 2.05 Å (4 O), In at 2.30 Å (6 O), In at 2.39 Å (5 O); H at 0.987 Å", "from_the_defect_Å": 0.99, "in_the_perfect_film": "Ga at 1.93 Å (4 O), In at 2.15 Å (6 O), In at 2.18 Å (5 O), In at 2.43 Å (6 O)", "moved_from_there_Å": 0.46, "initial-state_shift_in_r²SCAN_eV": 1.18, "of_which_the_change_from_the_perfect_film_eV": 1.36, "shift_with_the_hole_eV": {"r²SCAN": 1.72, "LAK": 1.88, "HSE06": 1.74}}, {"line": "Ga 2p of atom 30", "is": "the nearest metal to an H on metal", "neighbours": "O at 1.83, 1.83 and 1.86 Å; H at 1.67 Å; nearest metal In at 3.03 Å", "from_the_defect_Å": 1.67, "in_the_perfect_film": "O at 1.83, 1.84, 1.85 and 1.86 Å; nearest metal In at 2.90 Å", "moved_from_there_Å": 0.2, "initial-state_shift_in_r²SCAN_eV": 0.73, "of_which_the_change_from_the_perfect_film_eV": 0.46, "shift_with_the_hole_eV": {"r²SCAN": 0.57, "LAK": 0.56, "HSE06": 0.6}}], "other_atoms_within_4_Å": {"columns": "the atom (and its neighbours), its distance from the defect in Å, its initial-state shift in r²SCAN, and the change in that from the perfect film, in eV", "rows": ["Zn 70 (3 O and 1 H, was 4 O) 1.77 0.82 0.79", "O 73 (InGaZn) 1.96 0.21 0.36", "Ga 46 (4 O) 2.47 0.08 0.44", "O 142 (InGaZn2) 2.51 0.32 0.25", "In 19 (5 O, was 6 O) 2.58 0.44 0.26", "In 0 (6 O) 2.64 0.26 0.12", "Zn 60 (4 O) 2.65 -0.30 0.21", "O 117 (In2Zn2) 2.67 0.35 0.34", "O 150 (InGa2) 2.76 0.71 -0.14", "O 122 (InGa2) 2.76 0.72 0.24", "O 80 (GaZn2) 2.78 -0.46 0.10", "In 3 (5 O) 2.86 0.26 0.29", "O 152 (InGaZn) 2.90 0.05 0.29", "In 4 (6 O) 2.90 0.04 -0.14", "O 79 (In4) 3.02 -0.06 0.01", "O 85 (In2Ga) 3.03 0.18 0.28", "O 136 (InGaZn2) 3.08 0.63 0.09", "O 74 (In3Zn) 3.10 0.01 -0.04", "O 133 (InGaZn) 3.13 0.41 0.16", "Ga 39 (4 O) 3.15 0.52 0.19", "Zn 55 (4 O) 3.47 0.00 0.02", "O 106 (InGaZn) 3.71 -0.15 0.04", "O 99 (InGa2) 3.79 -0.24 -0.14", "O 108 (In2Ga) 3.81 0.14 0.31", "O 163 (In2Zn) 3.84 -0.03 0.28", "Ga 29 (4 O) 3.86 -0.03 -0.18", "O 82 (In2Ga2) 3.88 0.19 0.12", "O 97 (Ga2Zn2) 3.97 0.72 0.09", "Ga 38 (4 O) 3.99 0.29 0.07"]}, "initial-state_shifts_in_r²SCAN_of_the_cell's_94_O_other_than_a_hydroxyl's": {"mean_change_from_the_perfect_film_of_the_18_within_4_Å_eV": 0.15, "greatest_eV": {"here": 0.9, "at_the_same_sites_in_the_perfect_film": 0.95}, "number_over_+0.8_eV": {"here": 2, "at_the_same_sites_in_the_perfect_film": 4}}, "rough_addition_to_the_shifts_beside_the_defect_if_it_were_alone,_with_no_background_or_free_carriers,_as_a_point_charge_in_the_film's_calculated_static_permittivity_eV": 0.47, "mean_seconds_for_one_hole_on_16_vCPUs,_with_the_last_two_starting_from_r²SCAN's_orbitals": {"the start in PBEsol": 220, "r²SCAN": 365, "LAK": 423, "HSE06": 2102}, "run_times": ["r²SCAN ground state, with core levels and field gradients, in VASP, 2 runs (168 to 169 atoms): 605 to 1,093 s each on 16 vCPUs (AMD EPYC).", "single points with a core hole in r²SCAN, then LAK, then HSE06, in VASP, 2 runs (169 atoms): 2,831 to 3,391 s each on 16 vCPUs (AMD EPYC, Intel Xeon).", "LAK ground state, with core levels and field gradients, in VASP (169 atoms): 940 s on 16 vCPUs (AMD EPYC).", "HSE06 ground state, with core levels and field gradients, in VASP (169 atoms): 6,369 s on 16 vCPUs (Intel Xeon)."]}